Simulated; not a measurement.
{"formula": "Cu9SbAs2S12", "space_group": "I-42m", "property": "Seebeck coefficient against doping and temperature", "of": {"carriers": "electrons"}, "method": {"name": "Boltzmann equation at a constant relaxation time, on r²SCAN's bands with spin–orbit coupling", "program": "The DFT code and BoltzTraP2 26.3.1", "known_error": "In our tests on six undoped semimetals at 300 K, it had the wrong sign in four, and missed the measured coefficients by 9 to 177 μV/K. In later tests with the DFT code on ScAs and WSi₂, whose bands overlap by over 1 eV, it had the right signs, and missed their small coefficients by up to 7 μV/K. In our tests on 18 doped crystals with gaps under 1 eV in r²SCAN, it missed 76 measured coefficients by 24 μV/K in the median, and nine in ten by under 100. Our checks add no k-points between the lines that a note describes, so a value can occasionally be off by several times what they show, above all where many bands cross near an edge, as in a supercell."}, "notes": ["Each mass is that of one parabolic band with as many electrons and the same conductivity or Seebeck coefficient. Those are of the electrons alone, and count the undoped crystal's own among them.", "The values without an axis are for grains of all orientations side by side.", "While one sign of carrier conducts, the coefficient depends on how the relaxation time changes with energy, and not on its length. The second set of values has scattering in proportion to the density of states, which in doped crystals missed measurements by more, nearly always falling short, and sometimes had the wrong sign. Among undoped semimetals it had the measured sign in CoSi, NbP, NbAs, TaAs and ScAs, but on r²SCAN's bands not in Fe₂VAl.", "Doping only moves the Fermi level in the static crystal's bands, which is crude at 10²¹ per cm³. Phonon drag and polarons are left out, and whether the crystal can be so doped or so heated isn't calculated.", "The remaining notes are on the crystal's structure and ground state.", "r²SCAN puts Cu's and Ag's filled d levels too high, so such a compound's gap is typically 0.6 to 1.1 eV too narrow, and can close."], "caution": "Some of these results are doubtful; see the notes after them.", "values": {"net_doping_per_cm3": [1e+18, 1e+19, 1e+20, 1e+21], "seebeck_coefficient_microvolt_per_K": {"300 K": [35, 28, -41, -34], "600 K": [34, 30, -10, -66], "900 K": [34, 31, 8, -81]}, "seebeck_coefficient_with_scattering_by_density_of_states_microvolt_per_K": {"300 K": [-50, -51, -43, 5], "600 K": [-38, -38, -40, 2], "900 K": [-28, -28, -29, -8]}, "seebeck_coefficient_by_axis_microvolt_per_K": {"a": {"300 K": [12, 5, -53, -34], "600 K": [5, 1, -36, -67], "900 K": [4, 1, -21, -86]}, "c": {"300 K": [112, 108, 25, -30], "600 K": [138, 137, 113, -50], "900 K": [155, 154, 145, -23]}}, "conductivity_over_relaxation_time_1e18_per_ohm_m_s": {"300 K": [5.6, 5.5, 6.1, 27], "600 K": [9.9, 9.9, 9.9, 26], "900 K": [15, 15, 15, 25]}, "conductivity_over_relaxation_time_by_axis_1e18_per_ohm_m_s": {"a": {"300 K": [6.4, 6.4, 7.7, 38], "600 K": [12, 12, 12, 36], "900 K": [18, 18, 18, 35]}, "c": {"300 K": [4.0, 3.8, 3.0, 4.9], "600 K": [6.4, 6.2, 5.2, 5.1], "900 K": [8.9, 8.8, 7.9, 5.8]}}, "undoped_seebeck_coefficient_microvolt_per_K": {"300 K": 36, "600 K": 34, "900 K": 34}, "undoped_seebeck_coefficient_with_scattering_by_density_of_states_microvolt_per_K": {"300 K": -50, "600 K": -38, "900 K": -28}, "undoped_seebeck_coefficient_by_axis_microvolt_per_K": {"a": {"300 K": 12, "600 K": 6, "900 K": 4}, "c": {"300 K": 113, "600 K": 138, "900 K": 155}}, "undoped_conductivity_over_relaxation_time_1e18_per_ohm_m_s": {"300 K": 5.6, "600 K": 9.9, "900 K": 15}, "undoped_conductivity_over_relaxation_time_by_axis_1e18_per_ohm_m_s": {"a": {"300 K": 6.4, "600 K": 12, "900 K": 18}, "c": {"300 K": 4.0, "600 K": 6.4, "900 K": 9.0}}, "undoped_carriers_of_each_sign_per_cm3": {"300 K": 6.4e+19, "600 K": 1.3e+20, "900 K": 2.4e+20}, "fermi_level_above_the_conduction_band_bottom_eV": {"300 K": [0.07, 0.08, 0.11, 0.34], "600 K": [0.09, 0.1, 0.12, 0.33], "900 K": [0.11, 0.11, 0.13, 0.31]}, "conductivity_mass_in_electron_masses": {"300 K": [0.57, 0.57, 0.61, 1.1], "600 K": [0.7, 0.7, 0.73, 1.1], "900 K": [0.86, 0.86, 0.89, 1.2]}, "seebeck_mass_in_electron_masses": {"300 K": [0.69, 0.69, 0.75, 1.1], "600 K": [0.8, 0.8, 0.82, 1.2], "900 K": [0.92, 0.93, 0.94, 1.2]}, "highest_power_factor_over_relaxation_time_1e10_W_per_m_K2_s": {"300 K": 3.1, "600 K": 11, "900 K": 17}, "doping_at_that_power_factor_per_cm3": {"300 K": 2e+20, "600 K": 1e+21, "900 K": 1e+21}, "seebeck_coefficient_at_that_power_factor_microvolt_per_K": {"300 K": -56, "600 K": -66, "900 K": -81}, "overlap_of_these_bands_eV": 0.09}, "structure": {"cell": {"a": 5.295, "c": 31.734}, "sites": [["Cu", "2a", 0, 0, 0], ["Cu", "4d", 0, 0.5, 0.25], ["Cu", "4e", 0, 0, 0.3316], ["Cu", "8h", 0, 0.5, 0.0864], ["Sb", "2b", 0, 0, 0.5], ["As", "4e", 0, 0, 0.1679], ["S", "8i", 0.2394, 0.2394, 0.0452], ["S", "8i", 0.2461, 0.2461, 0.2094], ["S", "8i", 0.2514, 0.2514, 0.3732]], "relaxed_in": "r²SCAN", "starting_structure": "a calculated one from the Materials Project"}, "ground_state": {"method": "r²SCAN", "program": "dft", "energy_above_hull_meV_per_atom": 22, "magnetic_order": "none"}, "notes_on_the_results": {"notes": ["The undoped crystal's own electrons and holes change the coefficient by 10 μV/K or more up to 10²⁰ per cm³ at 300 K, up to 10²⁰ at 600 K and up to 10²¹ at 900 K, and the second set's often at heavier doping and lower temperature too. Those values, of which some even have their sign reversed, hang on the overlap, and on giving electrons and holes the same relaxation time. r²SCAN can close a real gap. HSE06 gives these bands a gap of 0.62 eV.", "The bands have an overlap of 0.09 eV, against an overlap of 0.08 eV without spin–orbit coupling. A narrow gap or an overlap can change much with the method, and these results with it.", "The sums count the calculated bands' states within 1.2 eV of the band edges, with BoltzTraP2's limit on the Fermi function's argument (fd._FD_XMAX) set to 60. For the second set, our script finds the mean squared velocity at each energy in bins of 0.005 meV, on up to eight randomly shifted k-meshes.", "BoltzTraP2 interpolated the bands from 916 k-points that symmetry leaves distinct, and misses further points near the edges by about 2 meV. The crystal's lattice planes lie up to 15.9 Å apart, so each k-point near a band edge was put on a line of 16 across the zone, at right angles to those planes. As a check, the sums were repeated with lines of half as many, and with a Fourier series that is smoother from one line to the next, and on a coarser mesh of the interpolated bands, each time with other random shifts. That changes the given tables of Seebeck coefficients and conductivities by 3% or less, with a coefficient's size taken as at least 86 μV/K and at most 500.", "If the real crystal has a gap, even HSE06 may leave it too narrow or closed, since the structure was relaxed without one, which can move the bonds that set it.", "The undoped values hang on the overlap, and the coefficient above all on the assumption that electrons and holes have the same relaxation time. At 300, 600 and 900 K the two sets disagree even in its sign, so the bands alone don't settle it.", "The highest power factor is sought among the dopings of 10¹⁷ to 10²¹ per cm³ that give the coefficient the carriers' own sign, and leave the Fermi level within 0.5 eV of the overlap. At 600 and 900 K it is still rising at one of those limits. At 300, 600 and 900 K its coefficient is under 100 μV/K in size, so the carriers' own conduction of heat would leave a poor thermoelectric."]}, "run_times": {"this_property": ["r²SCAN+SOC single point with band energies, 5 runs (24 atoms, 128 k-points): from 69 s (bands at 18 k-points) to 2.6 min (bands at 87 k-points) on 16 vCPUs, summing to 11 min.", "r²SCAN+SOC single point with band energies, 5 runs (24 atoms, 128 k-points): from 4.8 min to 15 min (both of those: bands at 122 k-points) on 16 vCPUs (Intel Xeon), summing to 49 min.", "BoltzTraP2, band interpolation and Boltzmann transport, 4 runs (24 atoms, 34 bands): from 49 s (592 irreducible k-points) to 84 s (916 irreducible k-points) on 4 vCPUs, summing to 4.5 min.", "Together these used 16 vCPU-hours."]}}